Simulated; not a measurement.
{"series": "A metal's adatom takes a ligand from the terrace and desorbs (the metal and its face: Ru on RuAl(110); the element that it takes: Cl; its other ligands, which are O atoms: 0; the atoms of that element on the cell's terrace: 1)", "what_changes": "the atoms of that element that it already has", "about": "These values are gathered from the members' own records, and the series may have further members that aren't given here. A pair of members is compared in the methods that have both. The methods disagree on it if two put it in opposite orders, each by more than any stated margin, and it's otherwise too close to tell if one is within that margin. Signs are counted likewise. A percentage is null where the mean size is within the margin. Agreement between methods doesn't show that they're right.", "quantities": [{"quantity": "the barrier to the ligand's uptake, from the lowest earlier minimum, in eV", "methods_and_checks": ["Plane-wave PAW DFT on slabs in the DFT code, with no zero-point terms. A learned potential proposed the structures, r²SCAN+rVV10 converged them, and any other method is a single point on those. This sort of step hasn't been checked against measurements. In a related check of 14 measured bonds of H, O, Cl and I atoms to metals, r²SCAN+rVV10 overbound by a mean 12% (28% in the four with a halogen), where RPBE erred by 5%. RPBE has no dispersion term, so can put a state that dispersion binds, as it does a large adsorbed molecule, far too high. The methods' agreement is therefore also counted without it. Each member's path starts from just one arrangement. So a difference of several tenths of an eV, or as much as a barrier itself, may only reflect the side from which the ligand comes, or a missed path."], "members": [{"member": "0", "note": "Its own record lists a doubt. The barrier counts from before a move of 4.1 Å to the path's start, whose own saddle wasn't located. ", "r²SCAN+rVV10": 0.37, "rev-vdW-DF2": 0.42, "RPBE": 0.37}, {"member": "1", "note": "Its own record lists a doubt. The barrier counts from before a move of 2.0 Å to the path's start, whose own saddle wasn't located. ", "r²SCAN+rVV10": 0.78, "rev-vdW-DF2": 0.8, "RPBE": 0.87}, {"member": "2", "note": "Its own record lists a doubt. The barrier's saddle is that of the approach across the terrace, with the new bond's atoms still 4.1 Å apart. The new bond forms over another saddle than the barrier's, which r²SCAN+rVV10 puts at +0.45 eV from the surface before the step.", "r²SCAN+rVV10": 0.52, "rev-vdW-DF2": 0.56, "RPBE": 0.57}, {"member": "3", "note": "No path was found. It counts from a form of the surface 0.21 eV below the prepared one."}], "agreement": {"margin": 0.03, "all methods but RPBE": {"on_each_member's_sign": {"agree": 3, "disagree": 0}, "on_each_pair's_order": {"agree": 3, "disagree": 0}}, "all methods": {"on_each_member's_sign": {"agree": 3, "disagree": 0}, "on_each_pair's_order": {"agree": 3, "disagree": 0}}, "rev-vdW-DF2 against r²SCAN+rVV10": {"on_each_member's_sign": {"agree": 3, "disagree": 0}, "on_each_pair's_order": {"agree": 3, "disagree": 0}, "mean_difference": 0.0367, "mean_absolute_difference_as_percent_of_the_mean_size": 6.6, "mean_absolute_difference_in_changes_between_members_as_percent_of_their_mean_size": 7.3}, "RPBE against r²SCAN+rVV10": {"on_each_member's_sign": {"agree": 3, "disagree": 0}, "on_each_pair's_order": {"agree": 3, "disagree": 0}, "mean_difference": 0.0467, "mean_absolute_difference_as_percent_of_the_mean_size": 8.4, "mean_absolute_difference_in_changes_between_members_as_percent_of_their_mean_size": 22.0}}}, {"quantity": "the reaction energy of the ligand's uptake, to the lowest adsorbed product found, in eV", "methods_and_checks": ["Plane-wave PAW DFT on slabs in the DFT code, with no zero-point terms. A learned potential proposed the structures, r²SCAN+rVV10 converged them, and any other method is a single point on those. This sort of step hasn't been checked against measurements. In a related check of 14 measured bonds of H, O, Cl and I atoms to metals, r²SCAN+rVV10 overbound by a mean 12% (28% in the four with a halogen), where RPBE erred by 5%. RPBE has no dispersion term, so can put a state that dispersion binds, as it does a large adsorbed molecule, far too high. The methods' agreement is therefore also counted without it."], "members": [{"member": "0", "note": "Its own record lists a doubt.", "r²SCAN+rVV10": -0.12, "rev-vdW-DF2": -0.17, "RPBE": -0.44}, {"member": "1", "note": "Its own record lists a doubt.", "r²SCAN+rVV10": 0.32, "rev-vdW-DF2": 0.3, "RPBE": 0.39}, {"member": "2", "note": "Its own record lists a doubt.", "r²SCAN+rVV10": 0.38, "rev-vdW-DF2": 0.49}, {"member": "3", "note": "Its own record lists a doubt. It counts from a form of the surface 0.21 eV below the prepared one.", "r²SCAN+rVV10": -0.18, "RPBE": -0.5}]}, {"quantity": "the desorption energy of the lowest adsorbed product found, in eV", "methods_and_checks": ["Plane-wave PAW DFT on slabs in the DFT code, with no zero-point terms. A learned potential proposed the structures, r²SCAN+rVV10 converged them, and any other method is a single point on those. This sort of step hasn't been checked against measurements. In a related check of 14 measured bonds of H, O, Cl and I atoms to metals, r²SCAN+rVV10 overbound by a mean 12% (28% in the four with a halogen), where RPBE erred by 5%. RPBE has no dispersion term, so can put a state that dispersion binds, as it does a large adsorbed molecule, far too high. The methods' agreement is therefore also counted without it."], "members": [{"member": "0", "note": "Its own record lists a doubt.", "r²SCAN+rVV10": 5.4, "rev-vdW-DF2": 5.74, "RPBE": 4.65}, {"member": "1", "note": "Its own record lists a doubt.", "r²SCAN+rVV10": 4.5, "rev-vdW-DF2": 4.85, "RPBE": 3.29}, {"member": "2", "note": "Its own record lists a doubt.", "r²SCAN+rVV10": 5.05, "rev-vdW-DF2": 4.94, "RPBE": 3.08}, {"member": "3", "note": "Its own record lists a doubt.", "r²SCAN+rVV10": 6.32, "rev-vdW-DF2": 6.17, "RPBE": 4.2}], "agreement": {"margin": 0.03, "all methods but RPBE": {"on_each_member's_sign": {"agree": 4, "disagree": 0}, "on_each_pair's_order": {"agree": 6, "disagree": 0}}, "all methods": {"on_each_member's_sign": {"agree": 4, "disagree": 0}, "on_each_pair's_order": {"agree": 4, "disagree": 2}}, "rev-vdW-DF2 against r²SCAN+rVV10": {"on_each_member's_sign": {"agree": 4, "disagree": 0}, "on_each_pair's_order": {"agree": 6, "disagree": 0}, "mean_difference": 0.107, "mean_absolute_difference_as_percent_of_the_mean_size": 4.5, "mean_absolute_difference_in_changes_between_members_as_percent_of_their_mean_size": 33.6}, "RPBE against r²SCAN+rVV10": {"on_each_member's_sign": {"agree": 4, "disagree": 0}, "on_each_pair's_order": {"agree": 4, "disagree": 2}, "mean_difference": -1.51, "mean_absolute_difference_as_percent_of_the_mean_size": 28.4, "mean_absolute_difference_in_changes_between_members_as_percent_of_their_mean_size": 83.8}}}, {"quantity": "the reaction energy, to the product in the gas, in eV", "methods_and_checks": ["Plane-wave PAW DFT on slabs in the DFT code, with no zero-point terms. A learned potential proposed the structures, r²SCAN+rVV10 converged them, and any other method is a single point on those. This sort of step hasn't been checked against measurements. In a related check of 14 measured bonds of H, O, Cl and I atoms to metals, r²SCAN+rVV10 overbound by a mean 12% (28% in the four with a halogen), where RPBE erred by 5%. RPBE has no dispersion term, so can put a state that dispersion binds, as it does a large adsorbed molecule, far too high. The methods' agreement is therefore also counted without it."], "members": [{"member": "0", "note": "Its own record lists a doubt.", "r²SCAN+rVV10": 5.29, "rev-vdW-DF2": 5.57, "RPBE": 4.21}, {"member": "1", "note": "Its own record lists a doubt.", "r²SCAN+rVV10": 4.82, "rev-vdW-DF2": 5.15, "RPBE": 3.68}, {"member": "2", "note": "Its own record lists a doubt.", "r²SCAN+rVV10": 5.43, "rev-vdW-DF2": 5.43, "RPBE": 3.66}, {"member": "3", "note": "Its own record lists a doubt. It counts from a form of the surface 0.21 eV below the prepared one.", "r²SCAN+rVV10": 6.14, "rev-vdW-DF2": 5.69, "RPBE": 3.7}], "agreement": {"margin": 0.03, "all methods but RPBE": {"on_each_member's_sign": {"agree": 4, "disagree": 0}, "on_each_pair's_order": {"agree": 5, "disagree": 1}}, "all methods": {"on_each_member's_sign": {"agree": 4, "disagree": 0}, "on_each_pair's_order": {"agree": 2, "disagree": 2, "too_close_to_tell": 2}}, "rev-vdW-DF2 against r²SCAN+rVV10": {"on_each_member's_sign": {"agree": 4, "disagree": 0}, "on_each_pair's_order": {"agree": 5, "disagree": 1}, "mean_difference": 0.04, "mean_absolute_difference_as_percent_of_the_mean_size": 4.9, "mean_absolute_difference_in_changes_between_members_as_percent_of_their_mean_size": 63.9}, "RPBE against r²SCAN+rVV10": {"on_each_member's_sign": {"agree": 4, "disagree": 0}, "on_each_pair's_order": {"agree": 2, "disagree": 2, "too_close_to_tell": 2}, "mean_difference": -1.61, "mean_absolute_difference_as_percent_of_the_mean_size": 29.7, "mean_absolute_difference_in_changes_between_members_as_percent_of_their_mean_size": 114.9}}}]}